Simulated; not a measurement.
{"material": "ZnO/Mg₀.₃₁₂₅Zn₀.₆₈₇₅O on GaN(10−10)", "family": "junctions of wurtzite nitrides and oxides", "design": {"substrate": "GaN", "face": "10-10", "first": "ZnO", "second": "Mg0.3125Zn0.6875O"}, "junction": "ZnO/Mg₀.₃₁₂₅Zn₀.₆₈₇₅O on GaN(10−10)", "substrate": "GaN", "face": "10-10", "method": "VASP. Each layer is strained to the substrate's lattice and relaxed in r²SCAN+rVV10. Its band edges are HSE06's, plus the shift that spin–orbit coupling gives the valence edge in r²SCAN. A superlattice of the two, relaxed in r²SCAN, lines them up. An alloy's conduction edge is the centre of its lowest unfolded valley.", "check_against_measurements": {"summary": "Against ten measured wurtzite junctions, all with GaN or ZnO as one side, changes in the barrier for holes were worse than predicting none. That comes from ScAlN on GaN, which missed a second-hand value (Jin et al., 2020, as quoted by Lonergan et al., 2026) by 0.79 eV. Our DFT code gives the same barrier within 0.01, and the cause is unchecked. Scandium was left out of these rules after that was seen. The other nine missed by 0.07 on average, where their measured barriers average only 0.11 and none is over 0.25, so they miss the bar too. Of four barriers for electrons, two came out at about half the measured value, and one at over twice it. Larger barriers are unchecked, and the gaps weren't scored.", "properties": {"barrier for electrons": {"bar": "missed, with only four measured junctions against the six needed, which were 0.18 eV off on barriers that average 0.33", "least_change_taken_as_resolved": "0.35 eV"}, "barrier for holes": {"bar": "missed, with an error in a change of 0.25 eV, or 0.09 without one junction with scandium, where predicting no change has 0.17 and the bar is half of that", "least_change_taken_as_resolved": "0.35 eV"}}, "failed": {"barrier for holes, counting one junction with scandium, which was then left out of the family": "an error in a change of 0.25 eV, against a bar of 0.09 and 0.17 for predicting no change"}}, "limits": "The atoms are at rest and the interfaces abrupt. Each layer is taken as coherent and uniform, whether or not it could be grown so. This method's gaps are mostly too small, by up to about 0.3 eV in cubic III–V compounds, 0.5 in cubic II–VI ones and 0.9 in ZnO, so it can close a narrow gap that is really open. An alloy's small cell can split its top valence bands without any strain, which lifts its valence edge. The small cell also mixes the valleys, so the conduction edge can lie 0.3 eV above the cell's lowest level, and is then uncertain by about 0.1.", "definition": "A barrier is the step in energy that a carrier meets in passing from the first layer into the second, as the mean of the superlattice's two interfaces. For electrons it is the second layer's conduction edge less the first's, and for holes the first layer's valence edge less the second's.", "barriers_eV": {"HSE06": {"electrons": 0.39, "holes": 0.266}, "HSE06 with spin–orbit coupling": {"electrons": 0.39, "holes": 0.265}}, "alignment_as_calculated": "of type I, with both carriers in the first layer, though its smaller barrier is near enough to zero for the method's error to change the type", "first_layer": {"material": "ZnO", "cell": "four atoms", "unstrained_a_by_Vegards_law_A": 3.228, "mean_strain_in_plane_percent": -1.03, "strain_along_growth_axis_percent": 1.32, "mean_tensile_stress_in_plane_GPa": -1.8, "mean_bond_lengths_A": {"Zn–O": 1.965}, "band_gap_eV": {"HSE06": 2.481, "HSE06 with spin–orbit coupling": 2.475}, "HSE06_valleys_above_conduction_edge_eV": {"Γ": [0.0], "U": [4.81, 4.86, 4.81], "M": [5.31, 5.43, 5.31], "K": [6.89]}, "r2SCAN_splitting_of_top_two_valence_bands_eV": 0.074, "structure_before_relaxing": {"cell_A": [[5.181, 0.0, 0.0], [0.0, 3.182, 0.0], [0.0, -1.591, 2.813]], "symbols": ["Zn", "O", "Zn", "O"], "positions_A": [[1.295, 0.0, 1.875], [3.238, 0.0, 1.875], [3.886, 1.591, 0.938], [0.648, 1.591, 0.938]]}, "structure_after_relaxing": {"cell_A": [[5.181, 0.0, 0.0], [0.0, 3.182, 0.0], [0.0, -1.591, 2.832]], "symbols": ["Zn", "O", "Zn", "O"], "positions_A": [[1.282, 0.001, 1.894], [3.251, -0.001, 1.909], [3.872, 1.59, 0.938], [0.661, 1.592, 0.923]]}}, "second_layer": {"material": "Mg0.3125Zn0.6875O", "cell": "one special quasirandom structure of 32 atoms", "unstrained_a_by_Vegards_law_A": 3.23, "mean_strain_in_plane_percent": -1.01, "strain_along_growth_axis_percent": 1.28, "mean_tensile_stress_in_plane_GPa": -1.4, "mean_bond_lengths_A": {"Mg–O": 1.956, "Zn–O": 1.97}, "band_gap_eV": {"HSE06": 3.137, "HSE06 with spin–orbit coupling": 3.129}, "HSE06_valleys_above_conduction_edge_eV": {"Γ": [0.0], "U": [4.49, 4.54, 4.5], "M": [5.1, 5.24, 5.09], "K": [6.13]}, "r2SCAN_splitting_of_top_two_valence_bands_by_strain_and_the_cells_low_symmetry_eV": 0.086, "structure_before_relaxing": {"cell_A": [[10.362, 0.0, 0.0], [0.0, 6.364, 0.0], [0.0, -3.182, 5.629]], "symbols": ["Mg", "O", "Zn", "O", "Mg", "O", "Zn", "O", "Zn", "O", "Mg", "O", "Mg", "O", "Zn", "O", "Mg", "O", "Zn", "O", "Zn", "O", "Zn", "O", "Zn", "O", "Zn", "O", "Zn", "O", "Zn", "O"], "positions_A": [[1.295, 0.0, 1.876], [3.238, 0.0, 1.876], [3.886, 1.591, 0.938], [0.648, 1.591, 0.938], [1.295, -1.591, 4.691], [3.238, -1.591, 4.691], [3.886, 0.0, 3.753], [0.648, 0.0, 3.753], [1.295, 3.182, 1.876], [3.238, 3.182, 1.876], [3.886, 4.773, 0.938], [0.648, 4.773, 0.938], [1.295, 1.591, 4.691], [3.238, 1.591, 4.691], [3.886, 3.182, 3.753], [0.648, 3.182, 3.753], [6.476, 0.0, 1.876], [8.419, 0.0, 1.876], [9.067, 1.591, 0.938], [5.829, 1.591, 0.938], [6.476, -1.591, 4.691], [8.419, -1.591, 4.691], [9.067, 0.0, 3.753], [5.829, 0.0, 3.753], [6.476, 3.182, 1.876], [8.419, 3.182, 1.876], [9.067, 4.773, 0.938], [5.829, 4.773, 0.938], [6.476, 1.591, 4.691], [8.419, 1.591, 4.691], [9.067, 3.182, 3.753], [5.829, 3.182, 3.753]]}, "structure_after_relaxing": {"cell_A": [[10.362, 0.0, 0.0], [0.0, 6.364, 0.0], [0.0, -3.182, 5.666]], "symbols": ["Mg", "O", "Zn", "O", "Mg", "O", "Zn", "O", "Zn", "O", "Mg", "O", "Mg", "O", "Zn", "O", "Mg", "O", "Zn", "O", "Zn", "O", "Zn", "O", "Zn", "O", "Zn", "O", "Zn", "O", "Zn", "O"], "positions_A": [[1.267, 0.007, 1.896], [3.238, -0.018, 1.901], [3.867, 1.582, 0.941], [0.673, 1.585, 0.913], [1.264, -1.582, 4.715], [3.232, -1.594, 4.74], [3.869, 0.005, 3.77], [0.676, 0.002, 3.753], [1.272, 3.181, 1.892], [3.257, 3.185, 1.904], [3.874, 4.767, 0.935], [0.689, 4.786, 0.912], [1.262, 1.591, 4.708], [3.228, 1.587, 4.751], [3.868, 3.17, 3.774], [0.666, 3.188, 3.761], [6.476, 0.0, 1.904], [8.436, -0.002, 1.907], [9.064, 1.592, 0.94], [5.847, 1.58, 0.939], [6.454, -1.583, 4.739], [8.437, -1.59, 4.741], [9.067, -0.002, 3.768], [5.847, 0.004, 3.757], [6.453, 3.188, 1.889], [8.431, 3.184, 1.902], [9.078, 4.771, 0.941], [5.833, 4.79, 0.941], [6.464, 1.584, 4.75], [8.444, 1.59, 4.744], [9.052, 3.183, 3.762], [5.847, 3.179, 3.765]]}}, "superlattice_before_relaxing": {"cell_A": [[10.362, 0.0, 0.0], [0.0, 6.364, 0.0], [0.0, 0.0, 22.662]], "symbols": ["Zn", "O", "Zn", "O", "Zn", "O", "Zn", "O", "Zn", "O", "Zn", "O", "Zn", "O", "Zn", "O", "Zn", "O", "Zn", "O", "Zn", "O", "Zn", "O", "Zn", "O", "Zn", "O", "Zn", "O", "Zn", "O", "Zn", "O", "Zn", "O", "Zn", "O", "Zn", "O", "Zn", "O", "Zn", "O", "Zn", "O", "Zn", "O", "Zn", "O", "Zn", "O", "Zn", "O", "Zn", "O", "Zn", "O", "Zn", "O", "Zn", "O", "Zn", "O", "Mg", "O", "Zn", "O", "Mg", "O", "Zn", "O", "Zn", "O", "Mg", "O", "Mg", "O", "Zn", "O", "Mg", "O", "Zn", "O", "Zn", "O", "Zn", "O", "Zn", "O", "Zn", "O", "Zn", "O", "Zn", "O", "Mg", "O", "Zn", "O", "Mg", "O", "Zn", "O", "Zn", "O", "Mg", "O", "Mg", "O", "Zn", "O", "Mg", "O", "Zn", "O", "Zn", "O", "Zn", "O", "Zn", "O", "Zn", "O", "Zn", "O", "Zn", "O"], "positions_A": [[1.282, 0.001, 1.894], [3.251, 6.363, 1.909], [3.872, 1.59, 0.938], [0.661, 1.592, 0.923], [1.282, 4.774, 4.727], [3.251, 4.772, 4.742], [3.872, 6.363, 3.771], [0.661, 0.001, 3.756], [1.282, 3.183, 7.559], [3.251, 3.181, 7.574], [3.872, 4.772, 6.603], [0.661, 4.774, 6.588], [1.282, 1.592, 10.392], [3.251, 1.59, 10.407], [3.872, 3.181, 9.436], [0.661, 3.183, 9.421], [1.282, 3.183, 1.894], [3.251, 3.181, 1.909], [3.872, 4.772, 0.938], [0.661, 4.774, 0.923], [1.282, 1.592, 4.727], [3.251, 1.59, 4.742], [3.872, 3.181, 3.771], [0.661, 3.183, 3.756], [1.282, 0.001, 7.559], [3.251, 6.363, 7.574], [3.872, 1.59, 6.603], [0.661, 1.592, 6.588], [1.282, 4.774, 10.392], [3.251, 4.772, 10.407], [3.872, 6.363, 9.436], [0.661, 0.001, 9.421], [6.463, 0.001, 1.894], [8.432, 6.363, 1.909], [9.054, 1.59, 0.938], [5.842, 1.592, 0.923], [6.463, 4.774, 4.727], [8.432, 4.772, 4.742], [9.054, 6.363, 3.771], [5.842, 0.001, 3.756], [6.463, 3.183, 7.559], [8.432, 3.181, 7.574], [9.054, 4.772, 6.603], [5.842, 4.774, 6.588], [6.463, 1.592, 10.392], [8.432, 1.59, 10.407], [9.054, 3.181, 9.436], [5.842, 3.183, 9.421], [6.463, 3.183, 1.894], [8.432, 3.181, 1.909], [9.054, 4.772, 0.938], [5.842, 4.774, 0.923], [6.463, 1.592, 4.727], [8.432, 1.59, 4.742], [9.054, 3.181, 3.771], [5.842, 3.183, 3.756], [6.463, 0.001, 7.559], [8.432, 6.363, 7.574], [9.054, 1.59, 6.603], [5.842, 1.592, 6.588], [6.463, 4.774, 10.392], [8.432, 4.772, 10.407], [9.054, 6.363, 9.436], [5.842, 0.001, 9.421], [1.267, 0.007, 13.226], [3.238, 6.346, 13.231], [3.867, 1.582, 12.271], [0.673, 1.585, 12.243], [1.264, 4.782, 16.045], [3.232, 4.77, 16.07], [3.869, 0.005, 15.1], [0.676, 0.002, 15.083], [1.272, 3.181, 13.222], [3.257, 3.185, 13.234], [3.874, 4.767, 12.265], [0.689, 4.786, 12.242], [1.262, 1.591, 16.038], [3.228, 1.587, 16.081], [3.868, 3.17, 15.104], [0.666, 3.188, 15.091], [6.476, 0.0, 13.234], [8.436, 6.362, 13.237], [9.064, 1.592, 12.27], [5.847, 1.58, 12.269], [6.454, 4.781, 16.069], [8.437, 4.774, 16.071], [9.067, 6.362, 15.098], [5.847, 0.004, 15.087], [6.453, 3.188, 13.219], [8.431, 3.184, 13.232], [9.078, 4.771, 12.271], [5.833, 4.79, 12.271], [6.464, 1.584, 16.08], [8.444, 1.59, 16.074], [9.052, 3.183, 15.092], [5.847, 3.179, 15.095], [1.267, 3.189, 18.892], [3.238, 3.164, 18.896], [3.867, 4.764, 17.937], [0.673, 4.767, 17.909], [1.264, 1.6, 21.711], [3.232, 1.588, 21.736], [3.869, 3.187, 20.766], [0.676, 3.184, 20.749], [1.272, 6.363, 18.888], [3.257, 0.003, 18.9], [3.874, 1.585, 17.931], [0.689, 1.604, 17.908], [1.262, 4.773, 21.704], [3.228, 4.769, 21.747], [3.868, 6.352, 20.77], [0.666, 0.006, 20.757], [6.476, 3.182, 18.9], [8.436, 3.18, 18.903], [9.064, 4.774, 17.936], [5.847, 4.762, 17.935], [6.454, 1.599, 21.735], [8.437, 1.592, 21.737], [9.067, 3.18, 20.764], [5.847, 3.186, 20.753], [6.453, 0.006, 18.885], [8.431, 0.002, 18.898], [9.078, 1.589, 17.937], [5.833, 1.608, 17.937], [6.464, 4.766, 21.746], [8.444, 4.772, 21.74], [9.052, 0.001, 20.758], [5.847, 6.361, 20.761]]}, "superlattice_after_relaxing": {"cell_A": [[10.362, 0.0, 0.0], [0.0, 6.364, 0.0], [0.0, 0.0, 22.662]], "symbols": ["Zn", "O", "Zn", "O", "Zn", "O", "Zn", "O", "Zn", "O", "Zn", "O", "Zn", "O", "Zn", "O", "Zn", "O", "Zn", "O", "Zn", "O", "Zn", "O", "Zn", "O", "Zn", "O", "Zn", "O", "Zn", "O", "Zn", "O", "Zn", "O", "Zn", "O", "Zn", "O", "Zn", "O", "Zn", "O", "Zn", "O", "Zn", "O", "Zn", "O", "Zn", "O", "Zn", "O", "Zn", "O", "Zn", "O", "Zn", "O", "Zn", "O", "Zn", "O", "Mg", "O", "Zn", "O", "Mg", "O", "Zn", "O", "Zn", "O", "Mg", "O", "Mg", "O", "Zn", "O", "Mg", "O", "Zn", "O", "Zn", "O", "Zn", "O", "Zn", "O", "Zn", "O", "Zn", "O", "Zn", "O", "Mg", "O", "Zn", "O", "Mg", "O", "Zn", "O", "Zn", "O", "Mg", "O", "Mg", "O", "Zn", "O", "Mg", "O", "Zn", "O", "Zn", "O", "Zn", "O", "Zn", "O", "Zn", "O", "Zn", "O", "Zn", "O"], "positions_A": [[1.275, 0.002, 1.9], [3.25, 6.363, 1.892], [3.867, 1.59, 0.912], [0.67, 1.591, 0.911], [1.279, 4.775, 4.737], [3.251, 4.773, 4.732], [3.868, 6.364, 3.755], [0.659, 0.002, 3.764], [1.279, 3.183, 7.573], [3.25, 3.181, 7.57], [3.869, 4.773, 6.595], [0.659, 4.775, 6.6], [1.279, 1.597, 10.412], [3.254, 1.589, 10.413], [3.865, 3.184, 9.434], [0.658, 3.183, 9.434], [1.274, 3.183, 1.9], [3.25, 3.18, 1.892], [3.868, 4.771, 0.913], [0.669, 4.774, 0.914], [1.279, 1.593, 4.737], [3.251, 1.591, 4.732], [3.868, 3.181, 3.756], [0.659, 3.183, 3.764], [1.278, 0.002, 7.576], [3.25, 6.364, 7.571], [3.869, 1.59, 6.596], [0.659, 1.592, 6.6], [1.284, 4.77, 10.406], [3.257, 4.77, 10.422], [3.865, 6.356, 9.435], [0.66, 0.002, 9.439], [6.459, 0.001, 1.899], [8.43, 6.365, 1.897], [9.059, 1.591, 0.93], [5.841, 1.592, 0.922], [6.459, 4.775, 4.738], [8.43, 4.774, 4.734], [9.05, 6.365, 3.76], [5.84, 0.002, 3.761], [6.459, 3.185, 7.576], [8.43, 3.183, 7.57], [9.05, 4.774, 6.596], [5.84, 4.775, 6.601], [6.453, 1.596, 10.414], [8.427, 1.593, 10.404], [9.048, 3.184, 9.432], [5.838, 3.186, 9.44], [6.459, 3.183, 1.9], [8.43, 3.182, 1.898], [9.059, 4.773, 0.93], [5.841, 4.773, 0.92], [6.459, 1.592, 4.738], [8.43, 1.592, 4.734], [9.05, 3.183, 3.76], [5.84, 3.183, 3.763], [6.459, 0.001, 7.578], [8.43, 6.365, 7.571], [9.049, 1.592, 6.596], [5.841, 1.592, 6.602], [6.457, 4.773, 10.422], [8.43, 4.774, 10.41], [9.049, 6.364, 9.433], [5.839, 0.0, 9.441], [1.277, 0.007, 13.235], [3.237, 6.341, 13.232], [3.87, 1.578, 12.285], [0.665, 1.585, 12.275], [1.269, 4.782, 16.055], [3.231, 4.769, 16.064], [3.872, 0.004, 15.097], [0.686, 0.0, 15.088], [1.276, 3.178, 13.245], [3.256, 3.183, 13.238], [3.867, 4.762, 12.274], [0.681, 4.784, 12.276], [1.268, 1.584, 16.048], [3.229, 1.583, 16.081], [3.869, 3.165, 15.106], [0.672, 3.185, 15.113], [6.47, -0.0, 13.233], [8.428, 6.365, 13.233], [9.055, 1.596, 12.263], [5.847, 1.58, 12.281], [6.459, 4.783, 16.069], [8.442, 4.778, 16.065], [9.074, 6.365, 15.089], [5.849, 0.003, 15.083], [6.451, 3.193, 13.225], [8.43, 3.187, 13.232], [9.069, 4.774, 12.266], [5.821, 4.793, 12.281], [6.466, 1.582, 16.075], [8.448, 1.59, 16.068], [9.057, 3.184, 15.09], [5.847, 3.181, 15.1], [1.277, 3.189, 18.903], [3.241, 3.16, 18.884], [3.871, 4.76, 17.927], [0.682, 4.761, 17.916], [1.27, 1.593, 21.715], [3.23, 1.587, 21.716], [3.877, 3.181, 20.749], [0.689, 3.183, 20.758], [1.276, 6.359, 18.897], [3.26, -0.0, 18.887], [3.87, 1.581, 17.923], [0.7, 1.606, 17.917], [1.267, 4.772, 21.718], [3.227, 4.768, 21.719], [3.875, 6.355, 20.754], [0.673, -0.0, 20.767], [6.475, 3.18, 18.886], [8.434, 3.182, 18.891], [9.071, 4.776, 17.927], [5.85, 4.761, 17.932], [6.464, 1.598, 21.724], [8.445, 1.594, 21.724], [9.077, 3.182, 20.75], [5.852, 3.182, 20.734], [6.456, 0.011, 18.874], [8.436, 0.005, 18.888], [9.087, 1.592, 17.929], [5.826, 1.611, 17.929], [6.466, 4.767, 21.723], [8.446, 4.771, 21.723], [9.058, 0.001, 20.748], [5.851, 6.365, 20.749]]}, "run_times": ["r²SCAN+rVV10 relaxation of a strained layer in VASP, 2 runs (4 to 32 atoms): 139 to 1,636 s each on 16 vCPUs (AMD EPYC).", "r²SCAN and HSE06 levels of a strained layer in VASP, 2 runs (4 to 32 atoms): 332 to 3,251 s each on 16 vCPUs (AMD EPYC).", "r²SCAN levels of a strained layer, without and with spin–orbit coupling, in VASP, 2 runs (4 to 32 atoms): 54 to 921 s each on 16 vCPUs (AMD EPYC, Intel Xeon).", "r²SCAN relaxation of the superlattice in VASP (128 atoms): 1,531 s on 60 vCPUs (AMD EPYC)."]}